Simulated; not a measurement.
{"material": "amorphous Sn₄₆In₃₂Zn₂₂ oxide", "family": "amorphous oxide semiconductors", "design": {"base": "Sn", "second": "In", "second_percent": 32, "third": "Zn", "third_percent": 22, "fourth": null, "fourth_percent": 0}, "nominal_atomic_percent": {"In": 12.21, "O": 61.83, "Sn": 17.56, "Zn": 8.4}, "method": "One cell of this glass, which learned potentials quenched from the melt and DFT then relaxed. One cell's values scatter about the glass's. Springs kept the hot anions from pairing. So fast a quench leaves more disorder than a real glass has, and the composition may really crystallise or unmix. VASP then calculated the cells in r²SCAN+rVV10 at one k-point, without spin. A cell counts as relaxed if no force is over 0.15 eV/Å. A learned potential proposes how the ions follow a strain or a field, and directions in which it slides are pinned. That can leave one cell's modulus a fifth too high. The moduli are Voigt's averages, an upper bound. Neighbours are counted within 1.32 times the cation's usual distance to its three nearest anions, and their means are over the cations. The mean bond length averages each kind of bond's median. The formation energy is from the elements' crystals and molecules, whose runs had their own cutoff and k-meshes, with no correction. The electrons' responses are plain r²SCAN's. ε∞ is from our DFT code, by perturbation theory on a 3×3×3 mesh, with the cells as VASP had relaxed them. The ions' part of κ is VASP's, with Born charges from a finite field at one k-point. The spectrum is VASP's, of independent electrons on a 3×3×3 mesh, with the empty bands raised by HSE06's shift. Tauc's line is fitted where α is 30,000 to 200,000 per cm, and no gap is given where it ends well below the cells' lowest transitions. The index is at 633 nm, from our DFT code's ε∞, with that spectrum's dispersion.", "check_against_measurements": {"summary": "Against measurements on dense films and bulk glasses of oxides and oxynitrides, this method's mean error, and its root-mean-square error in a change, were: density 1% low and 5% (45 cases); Young's modulus 18% low and 21% (29 cases); index 1% high and 3% (34 cases); dielectric constant κ 3% low and 37% (76 cases); Tauc gap 13% low and 23% (31 cases, and 1 with no value). Over amorphous materials of all sorts, they were 1% high and 2% for 50 bond lengths, and 1% high and 13% for 53 coordination numbers. No formation energy or thermal conductivity was compared. Those cases had ε∞ from VASP's finite field at one k-point, so the index and κ with our DFT code's ε∞ haven't been compared with measurements.", "properties": {"density": {"bar": "met", "least_change_taken_as_resolved": "12%"}, "Young's modulus": {"bar": "missed, with an error in a change of 21% (23% among films), against a bar of 11% and 64% for predicting no change", "least_change_taken_as_resolved": "26%"}, "refractive index": {"bar": "missed, with an error in a change of 4.1% among films, against a bar of 3.5% and 19% for predicting no change", "least_change_taken_as_resolved": "7%"}, "dielectric constant κ": {"bar": "missed, with an error in a change of 37% (45% among films), against a bar of 15% and 90% for predicting no change", "least_change_taken_as_resolved": "57%"}, "mean bond length": {"bar": "missed, with an error in a change of 2.7% among films, against a bar of 2% and 22% for predicting no change", "least_change_taken_as_resolved": "4%"}, "mean coordination number": {"bar": "missed, with an error in a change of 13% (15% among films), against a bar of 10% and 69% for predicting no change", "least_change_taken_as_resolved": "17%"}}}, "atoms_in_the_cell": {"In": 12, "O": 60, "Sn": 17, "Zn": 8}, "density_g_per_cm3": 6.363, "youngs_modulus_gpa": 100.449, "mean_coordination": 5.351, "mean_bond_length_angstrom": 2.078, "formation_energy_ev_per_atom": -1.714, "static_dielectric_constant": 18.379, "refractive_index": 2.134, "bulk_modulus_gpa": 98.256, "shear_modulus_gpa": 37.774, "electronic_dielectric_constant": 4.292, "hse06_gap_between_levels_at_gamma_ev": 2.238, "failures": [], "structure_from_the_learned_potential": {"cubic_cell_side_angstrom": 10.843, "positions_angstrom": {"In": [[8.461, 10.087, 3.351], [5.985, 9.256, 8.862], [9.764, 3.143, 3.342], [1.484, 1.247, 1.96], [0.821, 8.351, 7.332], [8.739, 6.506, 4.526], [5.849, 10.631, 1.021], [4.327, 3.259, 1.335], [6.929, 3.484, 9.201], [3.132, 10.754, 6.761], [10.286, 3.065, 7.099], [7.143, 4.415, 1.68]], "O": [[4.014, 9.054, 5.561], [4.335, 10.376, 10.416], [8.996, 6.886, 6.619], [6.407, 8.218, 7.054], [8.866, 5.019, 2.817], [0.739, 6.239, 1.781], [10.291, 4.176, 5.231], [7.909, 2.411, 2.548], [3.492, 2.612, 10.329], [4.86, 10.693, 7.835], [4.585, 8.037, 1.064], [10.466, 8.404, 0.606], [1.46, 4.096, 7.076], [8.944, 7.862, 2.779], [6.724, 6.434, 4.086], [5.66, 2.434, 7.901], [5.912, 0.646, 5.161], [2.461, 7.71, 10.467], [9.917, 4.51, 8.532], [7.518, 10.576, 7.578], [1.269, 4.816, 10.381], [5.569, 3.921, 3.083], [7.062, 9.424, 10.631], [3.152, 10.699, 2.22], [2.55, 2.963, 2.309], [7.235, 5.455, 8.598], [6.403, 9.568, 2.759], [1.502, 0.048, 0.124], [4.914, 5.648, 6.227], [0.629, 2.56, 9.353], [1.88, 9.84, 8.227], [0.013, 6.849, 4.512], [10.795, 3.081, 1.374], [2.645, 5.578, 4.335], [10.258, 9.456, 6.376], [3.71, 5.164, 8.973], [5.317, 1.463, 2.124], [8.361, 2.558, 7.747], [7.771, 8.941, 4.96], [8.793, 0.845, 4.936], [9.601, 5.881, 10.651], [10.585, 9.865, 3.513], [2.762, 1.575, 8.168], [6.87, 6.5, 1.183], [6.348, 1.418, 10.376], [8.645, 8.292, 8.888], [9.888, 0.088, 9.42], [0.34, 1.666, 3.705], [4.291, 7.485, 3.588], [2.043, 8.413, 2.5], [1.912, 10.578, 5.149], [2.042, 6.966, 6.483], [6.916, 3.131, 5.308], [8.349, 3.351, 10.805], [5.73, 4.337, 0.075], [5.115, 7.413, 9.2], [0.29, 1.195, 6.966], [0.157, 7.028, 8.712], [3.494, 5.352, 1.262], [8.753, 10.798, 1.334]], "Sn": [[9.059, 9.577, 10.534], [8.377, 8.895, 6.872], [3.764, 7.001, 5.444], [10.258, 3.837, 10.413], [10.787, 0.271, 5.176], [0.91, 0.594, 8.997], [2.395, 3.699, 8.887], [4.592, 1.3, 9.243], [4.361, 6.268, 10.565], [0.12, 8.019, 2.801], [2.898, 9.389, 0.677], [6.278, 2.066, 3.731], [5.988, 7.618, 2.559], [0.698, 6.809, 10.626], [9.036, 6.291, 8.578], [1.074, 5.372, 5.527], [7.126, 1.485, 6.649]], "Zn": [[8.815, 6.569, 1.385], [2.84, 6.568, 2.586], [8.058, 1.588, 0.671], [5.817, 6.391, 7.726], [3.008, 9.648, 3.823], [1.546, 4.402, 1.602], [5.95, 4.803, 4.86], [5.933, 9.474, 5.456]]}}, "structure_relaxed_by_dft": {"cubic_cell_side_angstrom": 10.839, "positions_angstrom": {"In": [[8.462, 10.098, 3.344], [5.992, 9.26, 8.849], [9.739, 3.135, 3.351], [1.477, 1.243, 1.977], [0.837, 8.354, 7.347], [8.722, 6.53, 4.518], [5.817, 10.611, 1.02], [4.315, 3.268, 1.327], [6.93, 3.474, 9.197], [3.142, 10.751, 6.751], [10.287, 3.068, 7.093], [7.139, 4.4, 1.665]], "O": [[4.016, 9.035, 5.581], [4.308, 10.389, 10.402], [9.026, 6.878, 6.613], [6.429, 8.203, 7.046], [8.836, 5.012, 2.832], [0.735, 6.232, 1.793], [10.278, 4.18, 5.222], [7.898, 2.373, 2.555], [3.483, 2.612, 10.321], [4.864, 10.686, 7.826], [4.595, 8.093, 1.055], [10.497, 8.417, 0.6], [1.454, 4.11, 7.07], [8.939, 7.867, 2.757], [6.7, 6.463, 4.104], [5.662, 2.427, 7.884], [5.899, 0.642, 5.157], [2.468, 7.693, 10.477], [9.913, 4.5, 8.538], [7.523, 10.569, 7.573], [1.268, 4.807, 10.393], [5.56, 3.919, 3.08], [7.062, 9.431, 10.626], [3.147, 10.7, 2.231], [2.548, 2.957, 2.316], [7.251, 5.442, 8.581], [6.412, 9.573, 2.766], [1.493, 0.057, 0.126], [4.904, 5.626, 6.23], [0.627, 2.555, 9.357], [1.9, 9.84, 8.237], [0.009, 6.857, 4.497], [10.776, 3.074, 1.394], [2.635, 5.56, 4.331], [10.272, 9.456, 6.38], [3.683, 5.183, 8.967], [5.305, 1.462, 2.11], [8.367, 2.549, 7.748], [7.8, 8.933, 4.95], [8.791, 0.845, 4.962], [9.593, 5.88, 10.652], [10.584, 9.871, 3.514], [2.765, 1.585, 8.146], [6.843, 6.489, 1.196], [6.346, 1.407, 10.366], [8.665, 8.289, 8.89], [9.895, 0.075, 9.404], [0.335, 1.674, 3.722], [4.264, 7.49, 3.58], [2.038, 8.415, 2.488], [1.918, 10.569, 5.147], [2.034, 6.969, 6.465], [6.92, 3.126, 5.295], [8.35, 3.34, 10.808], [5.733, 4.319, 0.06], [5.114, 7.423, 9.186], [0.292, 1.192, 6.972], [0.174, 7.015, 8.711], [3.505, 5.365, 1.264], [8.785, 10.787, 1.332]], "Sn": [[9.064, 9.57, 10.532], [8.393, 8.893, 6.868], [3.766, 6.988, 5.439], [10.256, 3.825, 10.421], [10.793, 0.272, 5.183], [0.918, 0.597, 8.99], [2.388, 3.701, 8.883], [4.588, 1.302, 9.231], [4.331, 6.3, 10.55], [0.116, 8.028, 2.792], [2.884, 9.397, 0.679], [6.258, 2.061, 3.723], [5.968, 7.625, 2.559], [0.698, 6.797, 10.627], [9.045, 6.287, 8.572], [1.061, 5.381, 5.518], [7.139, 1.479, 6.635]], "Zn": [[8.79, 6.562, 1.378], [2.811, 6.555, 2.588], [8.043, 1.567, 0.668], [5.828, 6.382, 7.72], [3.019, 9.624, 3.826], [1.531, 4.394, 1.625], [5.953, 4.799, 4.852], [5.943, 9.464, 5.45]]}}, "run_times": ["r²SCAN response to a field in our DFT code, 4 runs (97 to 102 atoms): 30 to 32 s each on one H100."]}